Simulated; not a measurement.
{"formula": "RbYO2", "space_group": "R-3m", "property": "relaxed structure and formation energy", "method": {"name": "r²SCAN", "program": "dft", "known_error": "On oxides and halides in our tests, it missed measured formation enthalpies by 0.07 eV per atom and volumes by 1% on average. Its competing phases and elements may have used any of our builds. Put on one zero, their energies agreed within 0.13 meV per atom in nine of ten, but about one magnetic run in fifty ended in another state."}, "notes": ["A learned potential took the relaxation's first steps, and DFT finished it. No distortion of lower symmetry was looked for, except any that an order of spins or orbitals brings, so the crystal may be unstable against one.", "The hull is built from a list of measured and predicted phases of these elements, in the same method. Most of those were relaxed by a learned potential and then loosely by DFT, which in a few left the potential's cell as it was.", "In our tests the cohesive energies of 22 transition metals missed by 0.4 eV per atom on average, and a compound carries its elements' errors in proportion.", "The formation energy is relative to bcc Rb, hcp Y (ferromagnetic in r²SCAN, unlike the real metal; the moments lower that metal by about 40 meV per Y atom) and O₂ molecules.", "The gap in r²SCAN is typically 20 to 30% too narrow, by our tests."], "caution": "Some of these results are doubtful; see the notes after them.", "values": {"formation_energy_eV_per_atom": -2.955, "energy_above_hull_meV_per_atom": 0, "cohesive_energy_eV_per_atom": 5.59, "band_gap_eV": 4.15, "gap_is_direct": false, "least_direct_gap_eV": 4.32, "density_g_per_cm3": 5.02, "volume_Å3_per_atom": 17.08, "magnetic_order": "none", "dimensions_of_bonding": 3, "is_polar": false, "nearest_neighbours_Å": {"Y–O": 2.31, "Rb–O": 2.91}, "neighbours": {"Rb": "6 O at 2.91 Å", "Y": "6 O at 2.31 Å [YO₆ octahedron, angles 82 to 98°]", "O": "3 Y at 2.31 Å and 3 Rb at 2.91 Å"}, "shortest_distances_of_other_pairs_Å": {"Rb–Rb": 3.48, "Y–Y": 3.48, "Rb–Y": 3.82}, "lowest_mixture_of_other_formulas": [{"formula": "Y2O3", "space_group": "Ia-3", "share_of_atoms": 0.5, "formation_energy_eV_per_atom": -3.871, "structure_is_from": "the Materials Project"}, {"formula": "Rb5YO4", "space_group": "Pmmn", "share_of_atoms": 0.5, "formation_energy_eV_per_atom": -1.809, "structure_is_from": "Alexandria"}], "energy_above_that_mixture_meV_per_atom": -115}, "structure": {"cell": {"a": 3.482, "c": 19.517}, "sites": [["Rb", "3a", 0, 0, 0], ["Y", "3b", 0, 0, 0.5], ["O", "6c", 0, 0, 0.2253]], "relaxed_in": "r²SCAN", "before_relaxation": {"source": "a calculated one from the Materials Project", "space_group": "R-3m", "cell": {"a": 3.481, "c": 19.527}, "sites": [["Rb", "3a", 0, 0, 0], ["Y", "3b", 0, 0, 0.5], ["O", "6c", 0, 0, 0.2253]]}}, "notes_on_the_results": {"notes": ["Through its 6 O, Y shares edges with 6 Y. That count leaves out Rb.", "Another structure of this formula, one built by analogy with a form of CsYO₂, in space group P6_3/mmc, lies 2 meV per atom below the crystal, which counts as a tie, and has nearly the same volume.", "The relaxed crystal is itself among the listed phases, one from the Materials Project, and the Materials Project or the COD lists a sample in its space group.", "No moments survive from a start with parallel spins.", "The band gap is indirect, from a point near k = (0.27, 0, 1.06) to the zone-boundary point k = (0, 0.5, 1). The least direct gap lies at the zone-boundary point k = (0, 0.5, 1). Here k is in the reciprocal axes of the conventional cell."]}, "run_times": {"relaxation_and_ground_state": ["r²SCAN single point, 2 runs (4 atoms): 4 s (196 k-points, spin-polarised) and 4 s (578 k-points) on 4 vCPUs.", "r²SCAN relaxation (4 atoms, 196 k-points, 5 steps): 7 s on 4 vCPUs (Intel Xeon Platinum 8488C).", "r²SCAN single point with band energies, 2 runs (4 atoms, 196 k-points): 3 s (bands at 19 k-points) and 15 s (bands at 99 k-points) on 4 vCPUs.", "Together these used 2.2 vCPU-minutes."]}}